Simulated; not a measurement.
{"material": "amorphous Y₀.₇Si₀.₃O₁.₆₅ on monolayer MoS₂", "family": "amorphous insulators on monolayer channels", "design": {"channel": "MoS2", "host": "Y", "guest": "Si", "share": 0.3, "nitrogen": 0}, "what": "one periodic stack of amorphous Y₀.₇Si₀.₃O₁.₆₅ and monolayer MoS₂, with two interfaces", "formula": "Mo12Y30H8O75S24Si13", "method": "A stack is periodic, with one perfect trigonal prismatic sheet of 12 formula units between the two faces of a film of the insulator. The film was melted and quenched alone by the learned potential PET-MAD, with every mass set to 25 u, and four hydrogens on each face, which extra anions balance (two H₂O in an oxide). Restraints kept it within 21 Å, the anions apart, and each hydrogen on an anion near its face. That potential, with D3's dispersion, laid the sheet on the film and set the stack's height. Then r²SCAN+rVV10 relaxed its atoms for up to about eight steps at Γ, and r²SCAN at one other k-point lined up the sheet and the film's middle by the potentials at their atoms. The insulator's edges are medians over 6 cells of the glass alone, which PET-MAD quenched and r²SCAN relaxed. They are from PBE0 with 1/ε∞ of exact exchange, in one snapshot of PET-MAD's zero-point and 300 K vibrations. The sheet is cut from the 2H crystal, as r²SCAN+rVV10 relaxes that. Its edges are the free sheet's in HSE06, each moved as spin–orbit coupling moves r²SCAN's. The code is our DFT code, but for the crystal, the spin–orbit shifts and the glass's ε∞, which are VASP's.", "check_against_measurements": {"summary": "This method failed its check, against 20 barriers for holes by photoemission on MoS₂ and WS₂ of one or more layers. A change of insulator was 1.31 eV off (root mean square), where 0.5 was allowed and predicting no change gives 1.28. The values were 1.0 eV off, and the worst, one each of TiO₂ and ZnO, 2.5 eV. Three changes of channel on silica were 0.95 eV off, against 0.57. Six conduction edges by internal photoemission were from 0.4 eV too low to 1.4 eV too high. These figures are from before hydrogen was tethered to the anions in the melt. The channel's gap, which the barrier for electrons subtracts, is unchecked, as are the density, the permittivity and the bonds.", "properties": {}}, "caveats": ["The barriers rest on the dipoles of the film's faces, which the potential and the assumed amount of hydrogen set, and the standard errors leave that out. The potential feels no long-range field, and nothing keeps a film unpolarised. So a stack's barriers are for the film's middle, between faces whose own can differ by 2 eV. An insulator that is grown on a sheet may meet it quite differently, and its screening of the sheet's gap isn't included.", "A stack has a gap if r²SCAN gives it over 0.3 eV at its one k-point. The others are averaged in, and the mean is unsound if they are the majority.", "By our own rule, a cell is partly crystallised if its cations' strongest Bragg peak is over half a perfect crystal's. Glassy ones have 0.15 to 0.4 of it, and some lie between.", "The hybrid's gaps of these glasses can miss those of real films by about 2 eV either way. Silica's is 9.9 eV against a measured 8.9 (Afanas'ev and Stesmans, 2000).", "The quick quench leaves defects in some films, such as molecules of water, or silicon with under four anions."], "this_stack": {"electron_barrier_ev": 3.502, "hole_barrier_ev": 0.96, "r2scan_gap_at_one_k_point_ev": 1.445}, "mean_of_all_stacks": {"electron_barrier_ev": 3.145, "hole_barrier_ev": 1.318, "percent_with_a_gap": 100.0}, "partly_crystallised": false, "strongest_bragg_peak_of_the_cations": 0.251, "closest_pair_across_without_hydrogen": {"atoms": "S–O", "angstrom": 2.71}, "hydrogens_on_no_anion": 0, "quench_ps": 15.0, "structure_from_learned_potential": {"lattice_angstrom": [[11.0, 0.0, 0.0], [-5.5, 9.526, 0.0], [0.0, 0.0, 24.94]], "sites_fractional": [["Mo", 0.18, 0.6902, 0.0636], ["S", 0.8446, 0.3568, 0.0017], ["S", 0.8472, 0.3578, 0.1265], ["Mo", 0.3483, 0.025, 0.0647], ["S", 0.0125, 0.6903, 0.0021], ["S", 0.0144, 0.6891, 0.1262], ["Mo", 0.1828, 0.1908, 0.0644], ["S", 0.8467, 0.8568, 0.0026], ["S", 0.8458, 0.8552, 0.127], ["Mo", 0.347, 0.5235, 0.0638], ["S", 0.0137, 0.1883, 0.0026], ["S", 0.0165, 0.1954, 0.1257], ["Mo", 0.5149, 0.8574, 0.0646], ["S", 0.1803, 0.5242, 0.0007], ["S", 0.1792, 0.5246, 0.1251], ["Mo", 0.5148, 0.3566, 0.0641], ["S", 0.1811, 0.0238, 0.0026], ["S", 0.181, 0.024, 0.1271], ["Mo", 0.6797, 0.6896, 0.0646], ["S", 0.348, 0.3564, 0.0013], ["S", 0.3493, 0.3577, 0.1261], ["Mo", 0.8459, 0.0228, 0.0651], ["S", 0.515, 0.6913, 0.0021], ["S", 0.5125, 0.6897, 0.1267], ["Mo", 0.6797, 0.1898, 0.0646], ["S", 0.3488, 0.8586, 0.0027], ["S", 0.347, 0.8569, 0.1262], ["Mo", 0.846, 0.5234, 0.0643], ["S", 0.514, 0.1899, 0.002], ["S", 0.5143, 0.191, 0.1271], ["Mo", 0.0138, 0.8565, 0.0646], ["S", 0.6803, 0.5243, 0.002], ["S", 0.6799, 0.5236, 0.1267], ["Mo", 0.0132, 0.3587, 0.0632], ["S", 0.6811, 0.0238, 0.0024], ["S", 0.6798, 0.024, 0.1273], ["O", 0.5661, 0.9433, 0.4246], ["O", 0.1142, 0.6628, 0.4559], ["Y", 0.131, 0.9622, 0.6229], ["O", 0.4113, 0.6613, 0.2912], ["O", 0.0071, 0.6424, 0.3408], ["Si", 0.0924, 0.7768, 0.8659], ["Si", 0.0233, 0.228, 0.8451], ["O", 0.2773, 0.0839, 0.7618], ["Y", 0.4184, 0.7506, 0.5924], ["Si", 0.6209, 0.4522, 0.7843], ["Y", 0.8214, 0.1277, 0.379], ["O", 0.6626, 0.2779, 0.457], ["Y", 0.3517, 0.4778, 0.4796], ["O", 0.1536, 0.8414, 0.7031], ["Y", 0.0445, 0.4775, 0.511], ["O", 0.9247, 0.5658, 0.5552], ["O", 0.8229, 0.5487, 0.4291], ["Y", 0.5417, 0.261, 0.6547], ["O", 0.3002, 0.546, 0.6534], ["O", 0.854, 0.2699, 0.5548], ["O", 0.6747, 0.4939, 0.5827], ["O", 0.2771, 0.619, 0.5291], ["O", 0.3052, 0.1666, 0.6613], ["O", 0.0055, 0.5313, 0.7466], ["Y", 0.4931, 0.6322, 0.6999], ["O", 0.1324, 0.3298, 0.5206], ["Y", 0.5144, 0.1487, 0.7877], ["O", 0.3045, 0.8874, 0.5947], ["O", 0.6983, 0.6537, 0.3005], ["Y", 0.8066, 0.5404, 0.2936], ["O", 0.7968, 0.3797, 0.6378], ["Y", 0.1798, 0.8293, 0.2905], ["O", 0.3001, 0.323, 0.3069], ["Y", 0.3904, 0.755, 0.8295], ["O", 0.9706, 0.3063, 0.8903], ["O", 0.6, 0.9199, 0.8336], ["O", 0.8855, 0.6576, 0.6494], ["O", 0.0484, 0.9074, 0.3429], ["O", 0.422, 0.0069, 0.4981], ["Si", 0.7358, 0.0508, 0.8075], ["O", 0.2173, 0.6908, 0.2339], ["O", 0.5762, 0.674, 0.6083], ["O", 0.06, 0.0318, 0.6981], ["Y", 0.5084, 0.8639, 0.3399], ["O", 0.7378, 0.3556, 0.3528], ["Y", 0.9087, 0.4266, 0.8235], ["Y", 0.1398, 0.4513, 0.7177], ["O", 0.0142, 0.331, 0.6429], ["O", 0.3597, 0.9104, 0.7809], ["O", 0.6657, 0.0835, 0.3201], ["Y", 0.1871, 0.3025, 0.5996], ["O", 0.1628, 0.2262, 0.8589], ["Si", 0.2622, 0.5843, 0.2575], ["O", 0.7344, 0.0254, 0.743], ["O", 0.5493, 0.0943, 0.7051], ["O", 0.7238, 0.1944, 0.816], ["O", 0.0956, 0.8255, 0.8024], ["O", 0.959, 0.7531, 0.2475], ["O", 0.2413, 0.3026, 0.7362], ["O", 0.3362, 0.6096, 0.4182], ["O", 0.2842, 0.8033, 0.3667], ["Y", 0.1117, 0.275, 0.2664], ["Y", 0.4046, 0.1758, 0.4557], ["Y", 0.8674, 0.8823, 0.3021], ["O", 0.8841, 0.0759, 0.8326], ["O", 0.2743, 0.0702, 0.277], ["O", 0.9284, 0.3749, 0.4243], ["O", 0.8867, 0.8226, 0.4758], ["Si", 0.2122, 0.1512, 0.7158], ["Y", 0.3394, 0.4076, 0.8175], ["O", 0.3677, 0.5738, 0.8771], ["Si", 0.3862, 0.0297, 0.5597], ["O", 0.4077, 0.4171, 0.5631], ["O", 0.2641, 0.8449, 0.882], ["O", 0.0228, 0.8523, 0.8996], ["Y", 0.3512, 0.7928, 0.4613], ["O", 0.5604, 0.8682, 0.5264], ["O", 0.0076, 0.1522, 0.3395], ["Y", 0.6677, 0.0972, 0.507], ["O", 0.5419, 0.8544, 0.6747], ["Si", 0.8569, 0.2683, 0.619], ["O", 0.1275, 0.4706, 0.296], ["Si", 0.5377, 0.5145, 0.6017], ["Si", 0.7845, 0.3888, 0.4151], ["Si", 0.8318, 0.5294, 0.6084], ["O", 0.8446, 0.0694, 0.4664], ["Y", 0.7664, 0.6079, 0.5006], ["Y", 0.9401, 0.675, 0.7331], ["Si", 0.2253, 0.9134, 0.7583], ["O", 0.7501, 0.1153, 0.644], ["O", 0.5844, 0.6089, 0.4773], ["O", 0.6089, 0.3417, 0.7379], ["Y", 0.03, 0.7861, 0.4159], ["O", 0.5995, 0.3798, 0.2605], ["O", 0.0239, 0.6131, 0.8711], ["O", 0.2868, 0.0977, 0.5536], ["O", 0.5093, 0.3388, 0.8283], ["O", 0.5593, 0.554, 0.7709], ["O", 0.4172, 0.1566, 0.3733], ["O", 0.051, 0.0786, 0.5799], ["O", 0.5146, 0.452, 0.6619], ["O", 0.1714, 0.0047, 0.4425], ["O", 0.5425, 0.1417, 0.582], ["O", 0.7865, 0.5397, 0.7992], ["O", 0.9573, 0.0501, 0.2376], ["O", 0.0504, 0.3413, 0.7977], ["Si", 0.6398, 0.0173, 0.6908], ["Y", 0.2074, 0.1349, 0.3602], ["Y", 0.4804, 0.4947, 0.2715], ["O", 0.2853, 0.4724, 0.221], ["O", 0.7362, 0.8913, 0.3663], ["Y", 0.5349, 0.1796, 0.303], ["Y", 0.687, 0.8372, 0.4539], ["O", 0.2752, 0.2739, 0.4414], ["O", 0.3352, 0.5945, 0.7683], ["O", 0.4233, 0.9441, 0.2708], ["Y", 0.1372, 0.5636, 0.3764], ["Y", 0.0558, 0.0921, 0.4919], ["H", 0.4236, 0.9019, 0.2371], ["H", 0.9364, 0.0211, 0.2008], ["H", 0.264, 0.1, 0.242], ["H", 0.9554, 0.7587, 0.2092], ["H", 0.3733, 0.5632, 0.9152], ["H", 0.0425, 0.9437, 0.8874], ["H", 0.2809, 0.8527, 0.9207], ["H", 0.9363, 0.2647, 0.9249]]}, "structure_after_r2scan": {"lattice_angstrom": [[11.0, 0.0, 0.0], [-5.5, 9.526, 0.0], [0.0, 0.0, 24.94]], "sites_fractional": [["Mo", 0.2371, 0.7305, 0.0655], ["S", 0.9037, 0.3978, 0.0047], ["S", 0.9038, 0.3974, 0.1299], ["Mo", 0.4043, 0.0643, 0.0662], ["S", 0.0691, 0.7302, 0.0042], ["S", 0.0725, 0.7308, 0.1289], ["Mo", 0.2383, 0.2307, 0.0672], ["S", 0.9035, 0.898, 0.0045], ["S", 0.9033, 0.8947, 0.129], ["Mo", 0.4034, 0.5632, 0.0661], ["S", 0.0717, 0.2302, 0.005], ["S", 0.0726, 0.2324, 0.1304], ["Mo", 0.5706, 0.8963, 0.0661], ["S", 0.2358, 0.5623, 0.0033], ["S", 0.2378, 0.5665, 0.1276], ["Mo", 0.5711, 0.3967, 0.0664], ["S", 0.2369, 0.0643, 0.0039], ["S", 0.2381, 0.0632, 0.1295], ["Mo", 0.7365, 0.7295, 0.0664], ["S", 0.4037, 0.3959, 0.0038], ["S", 0.4062, 0.3983, 0.1292], ["Mo", 0.9046, 0.0641, 0.0676], ["S", 0.5705, 0.7297, 0.0035], ["S", 0.5694, 0.7294, 0.1292], ["Mo", 0.7369, 0.2304, 0.0669], ["S", 0.4048, 0.8981, 0.0034], ["S", 0.4035, 0.8962, 0.1285], ["Mo", 0.9038, 0.564, 0.0669], ["S", 0.5713, 0.2305, 0.0036], ["S", 0.5699, 0.2299, 0.1295], ["Mo", 0.0708, 0.8973, 0.0665], ["S", 0.7377, 0.5637, 0.0038], ["S", 0.7366, 0.5632, 0.1295], ["Mo", 0.0709, 0.3975, 0.0669], ["S", 0.7391, 0.0645, 0.0043], ["S", 0.7351, 0.0627, 0.1292], ["O", 0.5446, 0.9254, 0.4226], ["O", 0.0975, 0.6485, 0.4546], ["Y", 0.1135, 0.9472, 0.6226], ["O", 0.399, 0.6591, 0.2913], ["O", 0.9901, 0.6339, 0.3394], ["Si", 0.0817, 0.7639, 0.867], ["Si", 0.0104, 0.217, 0.8467], ["O", 0.2607, 0.0679, 0.7617], ["Y", 0.4046, 0.7373, 0.5906], ["Si", 0.6037, 0.4377, 0.7833], ["Y", 0.8135, 0.121, 0.3782], ["O", 0.6445, 0.2575, 0.453], ["Y", 0.3363, 0.4622, 0.4787], ["O", 0.139, 0.8251, 0.7032], ["Y", 0.0293, 0.4646, 0.5091], ["O", 0.91, 0.5525, 0.5553], ["O", 0.809, 0.5357, 0.434], ["Y", 0.5222, 0.244, 0.6538], ["O", 0.2823, 0.5259, 0.6524], ["O", 0.8382, 0.2566, 0.5533], ["O", 0.6586, 0.4784, 0.5825], ["O", 0.2602, 0.6041, 0.5288], ["O", 0.2864, 0.1517, 0.6613], ["O", 0.9901, 0.5156, 0.7474], ["Y", 0.4764, 0.6164, 0.6982], ["O", 0.1162, 0.3143, 0.5193], ["Y", 0.5005, 0.1361, 0.7873], ["O", 0.2902, 0.8724, 0.5949], ["O", 0.6896, 0.6538, 0.3001], ["Y", 0.7967, 0.5415, 0.2904], ["O", 0.7798, 0.3633, 0.6372], ["Y", 0.1578, 0.8258, 0.2914], ["O", 0.3005, 0.3171, 0.3092], ["Y", 0.3836, 0.7427, 0.8257], ["O", 0.945, 0.2819, 0.893], ["O", 0.591, 0.9122, 0.832], ["O", 0.8675, 0.6403, 0.6498], ["O", 0.0275, 0.8947, 0.3454], ["O", 0.4036, 0.9882, 0.4976], ["Si", 0.7258, 0.0424, 0.805], ["O", 0.2039, 0.6844, 0.2357], ["O", 0.5599, 0.6576, 0.6068], ["O", 0.0412, 0.0109, 0.6985], ["Y", 0.4917, 0.8672, 0.3379], ["O", 0.7204, 0.3622, 0.3523], ["Y", 0.8947, 0.4163, 0.8241], ["Y", 0.1233, 0.4349, 0.7171], ["O", 0.996, 0.3143, 0.6424], ["O", 0.347, 0.8978, 0.7808], ["O", 0.6539, 0.0856, 0.3209], ["Y", 0.1714, 0.2899, 0.599], ["O", 0.1484, 0.2134, 0.8619], ["Si", 0.2494, 0.5759, 0.2577], ["O", 0.7234, 0.0172, 0.7407], ["O", 0.5339, 0.0799, 0.7044], ["O", 0.7139, 0.1856, 0.8144], ["O", 0.0835, 0.8073, 0.803], ["O", 0.9442, 0.7491, 0.2452], ["O", 0.2179, 0.2829, 0.7366], ["O", 0.3061, 0.5839, 0.4183], ["O", 0.2672, 0.7904, 0.3652], ["Y", 0.1107, 0.2581, 0.2645], ["Y", 0.3869, 0.1542, 0.4534], ["Y", 0.8579, 0.8838, 0.3001], ["O", 0.8747, 0.0674, 0.8293], ["O", 0.1818, 0.052, 0.2682], ["O", 0.9104, 0.3616, 0.42], ["O", 0.8712, 0.8145, 0.4761], ["Si", 0.1926, 0.1329, 0.7158], ["Y", 0.321, 0.3924, 0.8162], ["O", 0.3553, 0.5624, 0.8755], ["Si", 0.3686, 0.0135, 0.5591], ["O", 0.3916, 0.4002, 0.5623], ["O", 0.2522, 0.8171, 0.8814], ["O", 0.0351, 0.8596, 0.901], ["Y", 0.333, 0.7742, 0.46], ["O", 0.5461, 0.8538, 0.5246], ["O", 0.9983, 0.1446, 0.3384], ["Y", 0.6512, 0.082, 0.5062], ["O", 0.5268, 0.8392, 0.6744], ["Si", 0.8397, 0.253, 0.6175], ["O", 0.1171, 0.4552, 0.2946], ["Si", 0.5205, 0.4976, 0.6011], ["Si", 0.7681, 0.3787, 0.4147], ["Si", 0.8156, 0.5134, 0.6082], ["O", 0.8278, 0.0574, 0.4645], ["Y", 0.7498, 0.6023, 0.5026], ["Y", 0.9251, 0.6598, 0.7327], ["Si", 0.2109, 0.8981, 0.7583], ["O", 0.7309, 0.098, 0.641], ["O", 0.5689, 0.5993, 0.4751], ["O", 0.5906, 0.3266, 0.7369], ["Y", 0.0124, 0.7735, 0.4169], ["O", 0.59, 0.381, 0.2571], ["O", 0.996, 0.6002, 0.8749], ["O", 0.2668, 0.0786, 0.5532], ["O", 0.4924, 0.3242, 0.8274], ["O", 0.5419, 0.5395, 0.77], ["O", 0.3927, 0.1318, 0.3696], ["O", 0.0343, 0.0649, 0.5803], ["O", 0.4964, 0.4356, 0.6613], ["O", 0.1545, 0.9911, 0.4428], ["O", 0.5252, 0.1281, 0.5806], ["O", 0.7696, 0.5248, 0.7982], ["O", 0.9114, 0.0536, 0.2371], ["O", 0.0484, 0.3402, 0.8025], ["Si", 0.6239, 0.0031, 0.6892], ["Y", 0.1886, 0.1246, 0.3619], ["Y", 0.4721, 0.4953, 0.2741], ["O", 0.279, 0.4667, 0.2209], ["O", 0.7219, 0.8881, 0.3631], ["Y", 0.5374, 0.1919, 0.3055], ["Y", 0.6709, 0.8258, 0.4502], ["O", 0.2658, 0.2594, 0.4411], ["O", 0.3198, 0.5788, 0.7662], ["O", 0.3964, 0.9658, 0.27], ["Y", 0.1188, 0.5516, 0.3737], ["Y", 0.038, 0.0762, 0.4929], ["H", 0.4035, 0.9252, 0.2367], ["H", 0.8764, 0.0329, 0.2011], ["H", 0.2629, 0.1037, 0.2456], ["H", 0.9513, 0.772, 0.2077], ["H", 0.3456, 0.5463, 0.9136], ["H", 0.0585, 0.951, 0.887], ["H", 0.273, 0.829, 0.9195], ["H", 0.8783, 0.2164, 0.9184]]}, "definitions": "The barrier for holes is the channel's valence edge less the insulator's, and that for electrons is the insulator's conduction edge less the channel's. By our own rule, the glass's valence edge passes over one filled level for every 20 anions, which in oxides usually puts it 0.2 to 0.7 eV under the highest, and with nitrogen can put it further. Its conduction edge passes over up to as many empty levels that are spread over fewer than ten atoms.", "run_times": ["r²SCAN and HSE06 on the channel in our DFT code, 2 runs (3 to 12 atoms): 8 to 30 s each on 16 vCPUs (AMD EPYC, Intel Xeon).", "melt, quench and vibrations of the glass with PET-MAD, 6 runs (106 atoms): 1,943 to 2,225 s each on 4 vCPUs (AMD EPYC).", "r²SCAN relaxation of the glass in our DFT code, 6 runs (106 atoms): 108 to 1,017 s each on 16 vCPUs (AMD EPYC, Intel Xeon).", "levels of the glass in our DFT code, once with HSE06 and twice with dielectric-dependent PBE0, 6 runs (106 atoms): 289 to 596 s each on 16 vCPUs (AMD EPYC, Intel Xeon).", "melt and quench of the film with PET-MAD, 16 runs (126 atoms): 1,366 to 2,150 s each on 4 vCPUs (AMD EPYC).", "relaxation of the sheet on the film with PET-MAD and D3, 16 runs (162 atoms): 492 to 650 s each on 4 vCPUs (AMD EPYC).", "r²SCAN+rVV10 relaxation of the stack in our DFT code, 16 runs (162 atoms): 65 to 199 s each on 16 vCPUs (AMD EPYC, Intel Xeon)."]}